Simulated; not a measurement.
{"formula": "ZnGa2GeN4", "space_group": "I-42m", "property": "point defect", "of": {"defect": "C on N's site"}, "method": {"name": "r²SCAN supercell at one k-point, searched from several starting structures in PBEsol, corrected for its size, and set against HSE06's band edges", "program": "VASP 6.6.1, with our DFT code for the band edges and the permittivity, and pydefect 0.10.1 for the correction", "known_error": "Twenty-four acceptors' levels were 0.26 eV from measured ones on average, and mostly too deep; formation energies were 0.5 eV off for Schottky and Frenkel pairs, nearly all in halides, and a like calculation of neutral oxygen vacancies was 0.8 eV off."}, "notes": ["Charges from +1 to −1 were calculated, in a supercell of 80 atoms whose images lie 10.0 Å apart. There, at one mean-value k-point, away from Γ, VASP relaxed nine defect structures with PBEsol, and then, with r²SCAN, the best at each charge that the defect held. A relaxation stops, often at its first step in the second functional, once it is predicted to gain under 4 meV more in the first or 8 meV in the second, and that gain is counted. One that runs out of steps may have up to 50 meV left. The size correction (after Kumagai and Oba) uses a static permittivity of 9.9 to 10.1 by axis.", "The remaining notes are on the crystal's structure and ground state.", "The gap in r²SCAN is typically 20 to 30% too narrow, by our tests."], "caution": "Some of these results are doubtful; see the notes after them.", "structure": {"cell": {"a": 4.524, "c": 8.867}, "sites": [["Zn", "2a", 0, 0, 0], ["Ga", "4d", 0, 0.5, 0.25], ["Ge", "2b", 0, 0, 0.5], ["N", "8i", 0.234, 0.234, 0.3748]], "relaxed_in": "r²SCAN", "starting_structure": "a calculated one from the Alexandria database"}, "values": {"host_band_gap_eV": 2.99, "stable_charges": [1, 0, -1], "transition_levels": [{"charges": "+1/0", "above_valence_band_eV": 0.2, "below_conduction_band_eV": 2.8}, {"charges": "0/-1", "above_valence_band_eV": 1.34, "below_conduction_band_eV": 1.65}], "formation_energy_with_fermi_level_at_valence_band_top_eV": {"+1": 2.53, "0": 2.73, "-1": 4.06}, "formation_energy_with_fermi_level_in_mid_gap_eV": 2.57, "growth_for_these_energies": {"chemical_potentials_from_elements_at_0_K_eV": {"C": 0.0, "N": -0.67}, "in_equilibrium_with": ["the phases into which the crystal would decompose, in its place", "elemental C", "elemental Ge", "elemental Zn", "solid ZnGeN₂ from the Materials Project"]}, "unpaired_electrons": {"+1": 0, "0": 1, "-1": 0}, "capture_of_a_carrier": {"charge_before": 0, "captures": "electron", "zero_phonon_line_eV": 1.65, "relaxation_energy_eV": 0.51, "mean_phonon_energy_meV": 62, "huang_rhys_factor": 8.3, "classical_barrier_to_nonradiative_capture_eV": 0.63, "emission_peak_if_radiative_eV": 1.14, "emission_width_at_300_K_eV": 0.46}}, "ground_state": {"method": "r²SCAN", "program": "our DFT code", "energy_above_hull_meV_per_atom": 6, "magnetic_order": "none"}, "notes_on_the_results": {"notes": ["Aligned by the mean electrostatic potential, HSE06's valence-band top lies 0.61 eV below r²SCAN's, and its conduction-band bottom 0.28 eV above r²SCAN's, whose gap is 2.11 eV with the supercell's settings. Unless it is said below, a deep level stays put while those edges move, so its depth changes by that edge's shift.", "At a charge of −1, it has 1 Ge at 1.87 Å, 2 Ga at 1.93 Å and 1 Zn at 1.98 Å, where N had 1 Ge at 1.86 Å, 2 Ga at 1.95 Å and 1 Zn at 2.03 Å. At a charge of 0, with one unpaired electron and 44% of the atoms' spin on one C, it has 1 Ge at 1.91 Å, 2 Ga at 1.96 Å and 1 Zn at 2.11 Å, where N had 1 Ge at 1.86 Å, 2 Ga at 1.95 Å and 1 Zn at 2.03 Å. At a charge of +1, it has 1 Ge at 1.93 Å, 2 Ga at 1.97 Å and 1 Zn at 2.17 Å, where N had 1 Ge at 1.86 Å, 2 Ga at 1.95 Å and 1 Zn at 2.03 Å.", "By these energies the crystal can't form from N₂ at 1000 K and 1 bar (−1.03 eV for N), so, of the growths that its competing phases allow, the one that needs the least of that gas is taken, whether or not it is the best. These energies put the crystal 6 meV per atom above its competing phases of other formulas, which is within the functional's error, so it is taken as level with them, which narrows the chemical potentials' range or fixes them.", "At a charge of 0 the defect can capture an electron from the conduction-band bottom, which frees 1.65 eV. The atoms then move, by 1.3 amu^½ Å in mass-weighted distance, and give 0.51 eV to phonons, so the emission peaks at 1.14 eV. Of that relaxation, 0.16 eV is the correction for the cell's size, mostly for the ions' polarisation beyond it. The motion and its forces are only those within the cell. By the forces that set off that motion, the phonons' mean energy is 62 meV, and so the Huang–Rhys factor is 8.3. That makes the band 0.42 eV wide at half its height in the cold, and 0.46 eV at 300 K. The two states' parabolas cross 0.63 eV up, which is the classical barrier to capture without light. Any error in HSE06's gap passes into these energies. Stiff modes rule the phonons' mean energy, so the Huang–Rhys factor is a lower bound. In our tests in GaN, this method's emission peaks were 0.15 to 0.9 eV too low.", "The level (+1/0) lies inside r²SCAN's own valence band, and would leave the gap if it moved with that edge to HSE06's. Only the nearest neighbours are listed, so longer bonds may be left out. HSE06 often makes so wide a gap too narrow, by a few tenths of an eV or, in the widest, by over 2 eV, so levels may lie further from one edge or both than is given, and one just inside the true gap may be missed. The edges' error also passes into the formation energies of charged states, and of those with a shallow or localised carrier."]}, "run_times": {"this_property": ["Our DFT code, r²SCAN single point (8 atoms, 5×5×5 k-mesh): 7 s on 4 vCPUs (AMD EPYC).", "Our DFT code, HSE06 single point (8 atoms, 5×5×5 k-mesh): 13 s on 16 vCPUs (AMD EPYC).", "Our DFT code, r²SCAN single point with band energies (8 atoms, 245 k-points, bands at 4 k-points): 8 s on 4 vCPUs (AMD EPYC).", "Our DFT code, r²SCAN DFPT Γ-point phonons, permittivity and Born charges with their ground state (8 atoms, 147 k-points, further k-points of its own for the field's response): 83 s on 4 vCPUs (Intel Xeon Platinum 8488C).", "pydefect, finite-size charge corrections, 17 runs: 2 to 4 s each on 4 vCPUs (Intel Xeon), summing to 46 s.", "Its runs, timed or not, include those on the perfect crystal, and any on an element, but not those behind its hull of competing phases."]}}